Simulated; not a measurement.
{"material": "amorphous SiO₂/largely crystalline HfO₂ with an oxide layer of 75% Be and 25% Li", "family": "dipole layers between amorphous silica and largely crystalline hafnia", "design": {"dopant": "Li", "codopant": "Be", "share": 75}, "added_cations_1e14_per_cm2": {"Be": 5.44, "Li": 1.81}, "method": "Learned potentials made this structure. NEP89 quenched the two films, and PET-MAD relaxed them, and then, with every mass set to 25 u, melted the middle of the stack at 5000 K, held it at 3200 K for 4.5 ps, cooled it to 1400 K in 9 ps and then to 100 K, and relaxed it. r²SCAN at 500 eV (PAW, Γ point, dipole correction) then relaxed it for up to 12 steps, towards 0.12 eV/Å. Atoms tagged 0 stayed where the potentials put them, and those tagged 2 moved as one body. The undoped stacks' and crystalline oxides' values were calculated beforehand in the DFT code, with the same PAW files. A threshold shift is the vacuum step of a blank, which is the same stack with a layer of HfO₂, less this stack's.", "check_against_measurements": "This method missed its check: for six elements, differences between mean shifts were 0.32 V off, where 0.25 was allowed and predicting no change gives 0.44. That supports a large change's direction, and not its size. The other quantities are unchecked. No measured shift was compared for Be. No measured shift was compared for Li.", "limits": "There is no silicon channel, gate metal or fixed charge, and the layer was put at the interface by hand. The potentials have no explicit long-range electrostatics. PET-MAD's energies favour large dipoles more than r²SCAN's do, so it probably exaggerates differences between layers. The slab's free faces can set its gap. The melt's height is fixed by an assumed volume for each oxide, which the added thickness mostly repeats.", "note": "This is one small glass. Its step scatters from glass to glass by 0.6 to 1.2 V, depending on the layer, so only the mean of many is a prediction. A state's shares are as the DFT code divides it among the atoms, and another division would give other shares.", "zero_of_the_shifts": "The blank only adds HfO₂ to HfO₂, which should shift nothing, yet its vacuum step lies 0.26 ± 0.05 V from that of the stack with no layer, for an unknown cause. So the zero of these shifts is unsure by about that much, and those from the blank were mostly more negative than the measured ones. This layer's mean shift is negative from the blank and positive from the stack with no layer, so the calculation doesn't show which way it moves a threshold.", "threshold_shift_of_all_cells_V": {"mean": -0.21, "standard_error": 0.079, "cells": 128, "mean_from_the_stack_with_no_layer": 0.055}, "r2SCAN": {"vacuum_step_hafnia_less_silica_eV": -1.312, "slab_gap_eV": 3.984, "highest_filled_state_shares": {"Si": 0.01, "O": 0.93, "Hf": 0.03, "Li": 0.0, "Be": 0.02}, "lowest_empty_state_shares": {"Si": 0.01, "O": 0.44, "Hf": 0.51, "Li": 0.01, "Be": 0.03}, "threshold_shift_V": -0.62, "largest_force_left_eV_per_angstrom": 0.084, "dopants": {"Be": {"effective_coordination_number": 2.95, "oxygen_bond_angstrom": 1.558, "share_of_its_oxygens_on_Si": 0.2, "share_of_its_oxygens_on_Hf": 0.73}, "Li": {"effective_coordination_number": 3.37, "oxygen_bond_angstrom": 2.0, "share_of_its_oxygens_on_Si": 0.12, "share_of_its_oxygens_on_Hf": 1.0}}, "Si_O_Si_bridges": 43, "oxygens_on_one_Si": 10, "O_O_bonds": 0}, "structure_from_the_learned_potentials": {"cell_angstrom": [10.5, 10.5, 28.0], "elements": "Si O O O O Si Si O O O Si O Si O O Si Si O Si Si O O O O O O O Si O O Si O O O O O O O Si O Si Si O O Si O Si O O O O Si O O O O Si O O O Si O O Si O O Si O O Si Si Si O Hf Hf O O O O O O O O Hf O Hf O O O O O Hf O Hf O Hf O O O O O Hf Hf O O Hf Hf O O O O O Hf Hf O O O O Hf Hf O O O O Hf Hf O O O O Hf Hf O O Hf Hf O Hf Hf O O O Hf O O O Li Be Be O O O Be Li O Be Be O Be", "tags": "000001011011011100101010101100101100001101100101011011011110000110100100221222121111112221212121122121112212111222111122122112111222222112212211111111111111111", "positions_angstrom": [[2.89, 8.423, 5.964], [7.888, 6.806, 6.312], [8.286, 2.009, 7.291], [9.665, 8.575, 5.816], [4.387, 8.602, 5.389], [9.353, 9.735, 12.367], [6.776, 9.222, 8.846], [4.2, 3.4, 10.132], [0.194, 5.255, 13.305], [8.072, 8.752, 7.982], [5.258, 1.891, 17.956], [0.148, 6.053, 10.712], [1.938, 3.24, 7.031], [7.282, 10.496, 9.637], [8.261, 6.252, 13.554], [9.43, 5.255, 10.0], [1.843, 8.073, 8.505], [3.144, 2.26, 6.552], [7.971, 6.875, 12.13], [1.388, 6.0, 6.506], [6.222, 1.957, 10.77], [4.971, 0.527, 5.799], [8.534, 1.308, 15.095], [1.742, 9.541, 5.607], [8.775, 3.93, 14.598], [8.966, 5.626, 8.501], [8.166, 5.743, 10.963], [9.401, 5.386, 14.342], [0.643, 9.047, 7.964], [0.4, 2.81, 6.727], [0.714, 2.652, 9.502], [2.182, 4.626, 6.268], [5.683, 9.935, 11.63], [9.629, 6.268, 15.674], [7.006, 9.18, 5.554], [5.868, 2.868, 6.243], [1.496, 6.551, 8.038], [10.315, 5.756, 6.208], [2.576, 8.233, 11.576], [6.232, 8.068, 9.842], [8.16, 8.385, 6.388], [6.852, 0.506, 11.103], [8.111, 0.355, 12.096], [10.125, 0.452, 6.336], [8.85, 5.644, 6.877], [3.534, 2.764, 12.596], [0.329, 9.528, 6.426], [2.09, 8.311, 10.053], [4.987, 1.571, 8.303], [9.999, 3.692, 9.922], [1.769, 7.134, 12.422], [9.874, 1.693, 7.308], [1.731, 2.235, 10.706], [6.59, 1.577, 17.068], [2.157, 7.042, 5.529], [6.374, 7.403, 12.356], [5.578, 8.354, 11.272], [2.21, 4.697, 11.507], [8.729, 8.276, 11.881], [5.635, 9.435, 7.719], [4.702, 1.822, 6.71], [6.578, 3.609, 8.605], [3.113, 8.473, 7.581], [1.069, 5.724, 12.02], [7.626, 9.237, 16.685], [1.97, 3.516, 8.616], [2.953, 3.275, 11.211], [10.328, 1.296, 8.793], [8.047, 4.34, 6.413], [5.492, 2.658, 9.462], [7.188, 3.207, 7.135], [5.518, 9.542, 6.106], [3.536, 2.033, 20.784], [0.035, 0.563, 22.177], [1.953, 7.606, 17.237], [7.031, 2.032, 20.788], [5.28, 4.52, 22.553], [5.286, 6.961, 22.604], [5.145, 5.846, 14.129], [5.287, 9.77, 22.55], [5.384, 0.595, 18.959], [3.206, 9.208, 16.665], [8.754, 8.737, 18.912], [3.584, 10.098, 18.489], [6.669, 6.741, 16.981], [0.049, 9.942, 18.406], [0.032, 4.56, 20.596], [0.03, 7.284, 20.791], [0.04, 9.812, 20.592], [8.449, 3.378, 18.984], [1.788, 9.767, 22.547], [8.653, 7.433, 17.051], [3.532, 4.561, 20.598], [3.435, 4.767, 18.506], [0.033, 2.035, 20.79], [7.184, 4.989, 18.57], [1.951, 8.606, 18.916], [3.533, 7.282, 20.794], [8.781, 4.52, 22.552], [0.176, 9.992, 11.525], [7.037, 7.28, 20.785], [3.604, 2.315, 14.482], [0.014, 1.088, 14.847], [2.064, 3.327, 18.935], [1.787, 1.708, 22.6], [3.536, 0.562, 22.175], [5.281, 5.284, 15.925], [8.779, 6.964, 22.611], [4.076, 0.504, 14.346], [8.821, 6.054, 18.464], [6.934, 4.253, 16.724], [3.539, 9.806, 20.593], [7.034, 5.814, 22.18], [8.782, 3.15, 21.079], [5.233, 3.252, 18.84], [5.197, 5.827, 18.662], [1.862, 5.918, 18.149], [0.561, 0.353, 16.608], [7.032, 0.565, 22.179], [8.783, 8.4, 21.076], [1.185, 1.133, 13.329], [1.781, 4.516, 22.552], [8.787, 9.773, 22.544], [5.245, 8.597, 18.727], [7.323, 2.796, 15.423], [1.782, 8.398, 21.076], [8.955, 0.78, 18.462], [4.1, 6.996, 16.567], [10.316, 2.856, 17.331], [5.281, 1.713, 22.606], [5.282, 3.152, 21.078], [5.286, 8.398, 21.077], [1.777, 6.959, 22.606], [7.034, 9.81, 20.595], [0.028, 5.812, 22.182], [7.246, 10.157, 18.396], [1.776, 0.581, 18.767], [1.784, 3.15, 21.076], [3.53, 5.812, 22.183], [1.792, 2.432, 15.415], [8.781, 1.713, 22.606], [7.034, 4.558, 20.597], [1.624, 2.117, 17.378], [4.427, 8.432, 14.2], [3.735, 4.21, 16.604], [4.128, 7.723, 11.49], [8.049, 10.032, 15.059], [9.205, 2.328, 18.195], [1.355, 0.115, 12.264], [2.68, 9.644, 12.384], [9.638, 9.813, 13.967], [0.099, 8.313, 17.088], [3.786, 9.757, 13.602], [10.383, 4.778, 18.648], [3.819, 1.472, 17.29], [5.138, 7.194, 13.558], [4.113, 8.332, 15.716], [5.469, 3.156, 14.816], [5.363, 7.234, 17.892]]}, "structure_after_r2SCAN": {"cell_angstrom": [10.5, 10.5, 28.0], "elements": "Si O O O O Si Si O O O Si O Si O O Si Si O Si Si O O O O O O O Si O O Si O O O O O O O Si O Si Si O O Si O Si O O O O Si O O O O Si O O O Si O O Si O O Si O O Si Si Si O Hf Hf O O O O O O O O Hf O Hf O O O O O Hf O Hf O Hf O O O O O Hf Hf O O Hf Hf O O O O O Hf Hf O O O O Hf Hf O O O O Hf Hf O O O O Hf Hf O O Hf Hf O Hf Hf O O O Hf O O O Li Be Be O O O Be Li O Be Be O Be", "tags": "000001011011011100101010101100101100001101100101011011011110000110100100221222121111112221212121122121112212111222111122122112111222222112212211111111111111111", "positions_angstrom": [[2.89, 8.423, 5.964], [7.888, 6.806, 6.312], [8.286, 2.009, 7.291], [9.665, 8.575, 5.816], [4.387, 8.602, 5.389], [9.426, 9.657, 12.284], [6.776, 9.222, 8.846], [4.23, 3.342, 10.147], [0.281, 5.099, 13.218], [8.072, 8.752, 7.982], [5.453, 1.507, 17.884], [0.173, 6.038, 10.68], [1.938, 3.24, 7.031], [7.294, 10.497, 9.621], [8.433, 6.27, 13.518], [9.453, 5.226, 9.983], [1.843, 8.073, 8.505], [3.144, 2.26, 6.552], [8.037, 6.836, 12.092], [1.388, 6.0, 6.506], [6.267, 1.928, 10.774], [4.971, 0.527, 5.799], [8.718, 1.073, 15.099], [1.742, 9.541, 5.607], [8.758, 3.763, 14.33], [8.966, 5.626, 8.501], [8.193, 5.671, 10.959], [9.466, 5.202, 14.214], [0.643, 9.047, 7.964], [0.4, 2.81, 6.727], [0.732, 2.632, 9.499], [2.182, 4.626, 6.268], [5.767, 9.888, 11.649], [9.745, 5.892, 15.637], [7.006, 9.18, 5.554], [5.868, 2.868, 6.243], [1.496, 6.551, 8.038], [10.315, 5.756, 6.208], [2.633, 8.157, 11.562], [6.273, 8.048, 9.833], [8.16, 8.385, 6.388], [6.914, 0.479, 11.107], [8.204, 0.32, 12.06], [10.125, 0.452, 6.336], [8.85, 5.644, 6.877], [3.52, 2.732, 12.622], [0.329, 9.528, 6.426], [2.121, 8.278, 10.052], [4.987, 1.571, 8.303], [10.02, 3.672, 9.915], [1.833, 7.044, 12.4], [9.874, 1.693, 7.308], [1.753, 2.19, 10.688], [6.735, 1.254, 16.934], [2.157, 7.042, 5.529], [6.436, 7.338, 12.346], [5.642, 8.312, 11.273], [2.266, 4.66, 11.415], [8.737, 8.243, 11.753], [5.635, 9.435, 7.719], [4.702, 1.822, 6.71], [6.578, 3.609, 8.605], [3.113, 8.473, 7.581], [1.122, 5.655, 11.95], [7.833, 8.88, 16.64], [1.97, 3.516, 8.616], [2.976, 3.213, 11.209], [10.328, 1.296, 8.793], [8.047, 4.34, 6.413], [5.523, 2.631, 9.469], [7.188, 3.207, 7.135], [5.518, 9.542, 6.106], [3.734, 1.609, 20.735], [0.233, 0.138, 22.128], [2.162, 7.215, 17.196], [7.229, 1.608, 20.739], [5.478, 4.096, 22.505], [5.484, 6.537, 22.556], [5.37, 5.69, 14.092], [5.485, 9.345, 22.501], [5.603, 0.213, 18.888], [3.367, 8.888, 16.644], [8.937, 8.329, 18.865], [3.773, 9.727, 18.466], [6.844, 6.404, 16.927], [0.238, 9.527, 18.35], [0.23, 4.136, 20.548], [0.228, 6.86, 20.742], [0.238, 9.387, 20.544], [8.636, 2.972, 18.918], [1.986, 9.342, 22.499], [8.826, 7.057, 17.022], [3.731, 4.137, 20.549], [3.643, 4.334, 18.439], [0.231, 1.611, 20.742], [7.372, 4.584, 18.533], [2.153, 8.195, 18.875], [3.732, 6.857, 20.745], [8.979, 4.096, 22.503], [0.244, 9.906, 11.433], [7.236, 6.856, 20.736], [3.741, 2.191, 14.478], [0.172, 0.844, 14.852], [2.234, 2.932, 18.883], [1.986, 1.284, 22.551], [3.734, 0.138, 22.126], [5.488, 4.999, 15.85], [8.977, 6.54, 22.563], [4.197, 0.382, 14.274], [8.993, 5.659, 18.424], [7.134, 3.922, 16.657], [3.738, 9.382, 20.544], [7.232, 5.39, 22.132], [8.98, 2.726, 21.03], [5.434, 2.857, 18.793], [5.371, 5.434, 18.56], [2.1, 5.518, 18.083], [0.736, -0.056, 16.562], [7.23, 0.14, 22.13], [8.981, 7.976, 21.027], [1.185, 1.046, 13.249], [1.979, 4.092, 22.504], [8.985, 9.349, 22.496], [5.435, 8.201, 18.686], [7.472, 2.548, 15.289], [1.981, 7.973, 21.027], [9.14, 0.379, 18.426], [4.281, 6.68, 16.494], [10.465, 2.427, 17.228], [5.479, 1.289, 22.558], [5.48, 2.728, 21.03], [5.484, 7.974, 21.029], [1.975, 6.534, 22.557], [7.232, 9.386, 20.547], [0.227, 5.388, 22.133], [7.439, 9.759, 18.362], [1.944, 0.17, 18.755], [1.982, 2.726, 21.028], [3.728, 5.388, 22.135], [1.956, 2.104, 15.43], [8.979, 1.289, 22.557], [7.233, 4.134, 20.548], [1.783, 1.694, 17.367], [4.511, 8.253, 14.177], [3.944, 3.848, 16.496], [4.188, 7.682, 11.44], [8.245, 9.772, 15.058], [9.352, 1.912, 18.106], [1.4, 0.005, 12.224], [2.724, 9.54, 12.412], [9.754, 9.616, 13.876], [0.296, 7.892, 17.052], [3.857, 9.603, 13.612], [10.56, 4.372, 18.6], [3.975, 1.111, 17.299], [5.296, 7.05, 13.562], [4.251, 8.041, 15.684], [5.645, 2.979, 14.683], [5.539, 6.866, 17.832]]}, "run_times": ["melt and quench of 2 cells with the learned potential PET-MAD, 64 runs (159 atoms): 2,230 to 5,603 s each on 4 vCPUs (AMD EPYC, Intel Xeon).", "r²SCAN relaxation, 128 runs (159 atoms): 107 to 1,411 s each on 16 vCPUs (AMD EPYC, Intel Xeon).", "HSE06 single point, 4 runs (159 atoms): 487 to 757 s each on 16 vCPUs (AMD EPYC, Intel Xeon)."]}